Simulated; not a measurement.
{"formula": "BiTeI", "space_group": "P3m1", "property": "relaxed structure and ground state", "method": {"name": "r²SCAN+D3", "program": "dft", "in_general": "The crystal is relaxed with density functional theory in a plane-wave PAW code, using r²SCAN+D3, with spin. That is r²SCAN, a meta-GGA functional, with the D3(BJ) correction for dispersion forces. DFT starts from a learned potential's guess (PET-MAD or PET-OMat) where that lies near the starting structure, and from the starting structure too where the guess goes far. A few collinear magnetic orders are tried wherever a moment survives, and the relaxation keeps the starting symmetry unless such an order lowers it. All this is at 0 K, for perfectly ordered crystals, without zero-point energy, spin–orbit coupling or a Hubbard U. D3 adds an attraction between pairs of atoms, whose strength goes by their elements and their numbers of neighbours. It is used with Becke–Johnson damping and without its three-body term. D4 has one, but its pair terms differ too, since they depend on charges and have other fitted numbers. In the binding between layers, chains or molecules, that difference outweighed the triples in about half of 38 crystals that we compared. For some elements the pairs' strength can change abruptly with the number of neighbours, which put steps of up to 75 meV per atom in the energies of their measured crystals as we scaled the cells. Such steps turned up with Cr, Mn, Fe, Co, Ni, Ge, Mo, Tc, Ru, Pd, In, Sn, W, Re, Tl and Pb, though seldom with some of them.", "caveats": ["Spin–orbit coupling, which is left out, may narrow or close this gap. In our tests on 266 insulators with bismuth, pooled over methods from PBE and r²SCAN to hybrids and G₀W₀, it took 0.45 eV off the gap in the median, and up to 1.7.", "It is sometimes given in P3, a subgroup of this structure's P3m1."]}, "values": {"volume_Å3_per_atom": 38.61, "density_g_per_cm3": 6.64, "formation_energy_eV_per_atom": -0.411, "band_gap_eV": 1.5, "least_direct_gap_eV": 1.53, "magnetic_order": "none"}, "structure": {"cell": {"a": 4.363, "c": 7.025}, "sites": [["Bi", "1a", 0, 0, 0], ["Te", "1b", "1/3", "2/3", 0.2415], ["I", "1c", "2/3", "1/3", 0.7014]], "relaxed_in": "r²SCAN+D3", "starting_structure": "a calculated one from the Materials Project", "before_relaxation": {"space_group": "P3m1", "cell": {"a": 4.396, "c": 7.223}, "sites": [["Bi", "1a", 0, 0, 0], ["Te", "1b", "1/3", "2/3", 0.2345], ["I", "1c", "2/3", "1/3", 0.7102]]}}, "notes_on_the_results": {"notes": ["Relaxed BiTeI: space group P3m1, 3 atoms in the primitive cell, 38.61 Å³ per atom, 6.64 g/cm³", "Neighbours: Bi has 3 Te at 3.04 Å and 3 I at 3.28 Å [BiTe₃I₃ octahedron, angles 83 to 92°]. Te has 3 Bi at 3.04 Å. I has 3 Bi at 3.28 Å.", "The strongest bonds, judged by their lengths, form layers, and the shortest contact between those is Te–I at 4.10 Å.", "Formation energy: −0.411 eV per atom, from rhombohedral Bi (space group R-3m), trigonal Te (space group P3_121) and solid I₂ (space group Cmce).", "Magnetism: no moments survive from a start with parallel spins.", "Band gap (r²SCAN+D3): 1.50 eV, indirect, from a point near k = (0.04, 0.03, 0.5) to A. At their nearest, the two edges' k-points lie 0.10 Å⁻¹ apart. The least direct gap is 1.53 eV, at A. Spin–orbit coupling, which is left out, may narrow or close this gap. In our tests on 266 insulators with bismuth, pooled over methods from PBE and r²SCAN to hybrids and G₀W₀, it took 0.45 eV off the gap in the median, and up to 1.7. Here k is in the reciprocal axes of the conventional cell."]}, "run_times": {"this_calculation": ["r²SCAN+D3 single point (3 atoms, 108 k-points, spin-polarised): 25 s on 4 vCPUs (Intel Xeon).", "r²SCAN+D3 relaxation, 2 runs (3 atoms): 55 s (108 k-points, 9 steps) and 99 s (450 k-points, 4 steps) on 4 vCPUs (Intel Xeon).", "r²SCAN+D3 single point with band energies, 5 runs (3 atoms, 108 k-points): from 6 s (bands at 19 k-points) to 18 s (bands at 68 k-points) on 4 vCPUs (Intel Xeon), summing to 54 s.", "s-dftd3, D3 dispersion energies at several volumes (3 atoms): 1 s on 4 vCPUs (AMD EPYC).", "Together these used 16 vCPU-minutes."]}}